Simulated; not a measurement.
{"formula": "TlHgIF2", "space_group": "P2_1/m", "property": "effective masses", "method": {"name": "r²SCAN+rVV10 without spin–orbit coupling or phonons, as the bare bands' conductivity masses, averaged over each edge's carriers at 300 K", "program": "The DFT code and BoltzTraP2 26.3.1", "known_error": "In our tests against HSE06 with spin–orbit coupling, r²SCAN's mean masses were 8% off for the electrons of 12 semiconductors and 13% off for the holes of nine, which were mostly too light."}, "notes": ["The layers lie in the bc plane.", "By the lengths of its bonds it only just counts as layered, so the mass within its layers needn't be that of separate sheets.", "A carrier's mass is the harmonic mean over directions.", "The distance to the next band is the least at one k-point, among the states within 0.1 eV of the edge.", "Spin–orbit coupling on its heavy atoms can change the masses markedly.", "Coordinates of k are in the reciprocal axes of the conventional cell.", "The remaining notes are on the crystal's structure and ground state.", "Without spin–orbit coupling, the gap in r²SCAN+rVV10 of a halide of Tl or Pb is typically about 10% too narrow.", "With spin–orbit coupling a gap in r²SCAN+rVV10 is usually too narrow, so it needn't be nearer the real one than the gap without."], "values": {"electron_mass_mₑ": 0.57, "electron_masses_by_direction_mₑ": {"at 7° from [101]": 0.38, "at 23° from a": 0.53, "along b": 1.3}, "electron_mass_within_layers_mₑ": 0.63, "electron_density_of_states_mass_mₑ": 0.62, "effective_density_of_conduction_states_at_300_K_per_cm3": 1.2e+19, "conduction_bottom_at": "zone-boundary point k = (0, 0, 0.5)", "distance_to_the_next_conduction_band_eV": 1.03, "hole_mass_mₑ": 0.98, "hole_masses_by_direction_mₑ": {"at 16° from c": 0.5, "at 16° from the normal to the bc plane": 1.4, "along b": 2.6}, "hole_mass_within_layers_mₑ": 0.88, "hole_density_of_states_mass_mₑ": 1.2, "effective_density_of_valence_states_at_300_K_per_cm3": 3.2e+19, "valence_top_at": "zone-boundary point k = (0.5, 0, −0.5)", "distance_to_the_next_valence_band_eV": 0.19}, "structure": {"cell": {"a": 6.643, "b": 4.302, "c": 8.739, "beta": 101.98}, "sites": [["Tl", "2e", 0.1992, 0.25, 0.4163], ["Hg", "2e", 0.1904, 0.25, 0.9208], ["I", "2e", 0.5341, 0.25, 0.8052], ["F", "2e", 1.0002, 0.25, 0.1011], ["F", "2e", 1.0037, 0.25, 0.6538]], "relaxed_in": "r²SCAN+rVV10", "starting_structure": "a calculated one from the Alexandria database"}, "ground_state": {"method": "r²SCAN+rVV10", "program": "dft", "energy_above_hull_meV_per_atom": 38, "magnetic_order": "none"}, "run_times": {"this_property": ["r²SCAN+rVV10 single point with band energies, 5 runs (10 atoms, 48 k-points): from 5 s (bands at 72 k-points) to 42 s (bands at 259 k-points) on 16 vCPUs, summing to 1.8 min.", "r²SCAN+rVV10 single point with band energies (10 atoms, 48 k-points, bands at 5 k-points): 9 s on 4 vCPUs (Intel Xeon).", "BoltzTraP2, band interpolation and Boltzmann transport (10 atoms, 3 bands, 578 irreducible k-points): 23 s on 4 vCPUs (Intel Xeon).", "Together these used 31 vCPU-minutes."]}}